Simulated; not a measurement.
{"formula": "Sr5MgGa4", "space_group": "P4/mmm", "property": "orbital make-up of the electronic states", "method": {"name": "r²SCAN, with Löwdin's projections of the states", "program": "our DFT code", "known_error": "In our tests on 61 crystals, our DFT code and VASP agreed within 0.05 eV on a centre and 1 point on a share nine times in ten, but another choice of orbitals often changes a share by 10 to 60% of itself, and typically moves a centre by 0.1 eV, or by 0.3 for an early metal's d and 0.7 for a metal's p."}, "notes": ["Our DFT code projects the states on free atoms' orbitals, made orthogonal by Löwdin's method, and our own script averages over energy, so counts and shares are approximate.", "A shell's centre is the mean energy of the middle 80% of its filled states, over all its element's atoms, and its marks are the means around their 10% and 90% points. Its count includes its share of the bonds, so a formally empty shell has one too.", "Energies are from the Fermi level, and states are counted down to −17 eV. A shell may have gaps between its marks, so its centre is a mean and needn't be a level. Weight in a distant band can pull a mark far out, and the centre too.", "Densities of states are of both spins, and are converged to about 5%, except beside narrow peaks and in dips. Those at the Fermi level are averaged over about 0.1 eV, so beside a steep edge they take in its tail.", "The rest of the states lies in shells that aren't named, such as most elements' outer s, or in no orbital, as between the atoms. Most metals' empty p shells aren't projected on, so their neighbours' counts and shares take in part of that weight.", "The empty d shell of Sr is projected on for the shares, and not for the counts.", "The d shell of Sr is wide enough to take in part of the neighbours' states, so its weight at the Fermi level can be too high."], "values": {"filled_shells": {"Ga 4s": {"electrons_per_atom": 1.7, "centre_eV": -5.71, "lower_mark_eV": -6.6, "upper_mark_eV": -3.6}, "Ga 4p": {"electrons_per_atom": 2.7, "centre_eV": -1.13, "lower_mark_eV": -2.9, "upper_mark_eV": -0.3}}, "states_at_the_fermi_level_per_eV_per_atom": 0.58, "mean_states_per_eV_per_atom_in_ranges_from_the_fermi_level": {"−1.5 to 0 eV": 0.73, "−0.3 to 0 eV": 0.58, "0 to 0.3 eV": 0.54, "0 to 1.5 eV": 0.53}, "shares_at_the_fermi_level_percent": {"Ga 4p": 45, "Sr 4d": 40, "Ga 4s": 3, "the rest": 12}, "states_at_the_fermi_level_per_eV_per_atom_of_its_element": {"Sr 4d": 0.47, "Ga 4s": 0.04, "Ga 4p": 0.66}}, "structure": {"cell": {"a": 3.893, "c": 20.183}, "sites": [["Sr", "1a", 0, 0, 0], ["Sr", "2g", 0, 0, 0.1914], ["Sr", "2g", 0, 0, 0.3807], ["Mg", "1d", 0.5, 0.5, 0.5], ["Ga", "2h", 0.5, 0.5, 0.0959], ["Ga", "2h", 0.5, 0.5, 0.2886]], "relaxed_in": "r²SCAN", "starting_structure": "a calculated one from the Alexandria database"}, "ground_state": {"method": "r²SCAN", "program": "our DFT code", "energy_above_hull_meV_per_atom": 103, "magnetic_order": "none"}, "notes_on_the_results": {"notes": ["Within 1.5 eV of the Fermi level the density of states, per eV and atom and averaged over about 0.1 eV, is highest (0.97) at −1.25 eV. Within 1.5 eV of the Fermi level it is lowest (0.49) at +0.85 eV."]}, "run_times": {"this_property": ["Our DFT code, r²SCAN single point with density of states, 2 runs (10 atoms, 243 k-points, 1,156-point k-mesh for the density of states): 15 to 57 s each on 16 vCPUs.", "Of these, the runs added for the analysis of the shells (methods run: r²SCAN) used 15 vCPU-minutes.", "Of these, the runs added for the analysis of the Fermi level (methods run: r²SCAN) used 4.0 vCPU-minutes.", "A calculation may also rest on runs that weren't added for it."]}}